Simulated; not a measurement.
{"formula": "La5Pt6", "space_group": "Cmmm", "property": "optical response and colour of a metal", "method": {"name": "r²SCAN", "program": "dft", "known_error": "In our tests on 21 metals, its reflectance near 633 nm missed the measured one by 4 percentage points in the median, but by 19 to 28 in copper, TiN and AuAl₂, and in an earlier test by 38 in VN."}, "notes": ["The spectrum is that of independent particles, without local fields or spin–orbit coupling. The free electrons' damping isn't calculated, but taken as 0.1 eV. The transitions between bands are smeared by 0.1 eV, and their lifetimes, which would smooth peaks and dips, are left out.", "A reflectance is a flat surface's at normal incidence, and the colour is that of its mirror reflection in daylight. They and ε are means over polarisations. The film is free-standing and has that mean ε, and the sunlight is AM1.5G. The sphere is far smaller than the wavelength, and a value for a range is a mean over photon energy.", "r²SCAN misplaces the f levels of La, so the transitions from or to them are unreliable.", "The lowest plasmon is taken as the first energy at which ε₁ rises through zero with an ε₂ under 2, or under 5 if that zero is sharp. The strongest peak of energy loss can lie far higher. Over 8 eV ε₁ often grazes zero, so the plasmon can be many eV wide, and another zero could have counted. Its energy hasn't been tested against measurement."], "values": {"unscreened_plasma_energy_of_free_electrons_eV": 3.7, "least_unscreened_plasma_energy_over_polarisations_eV": 3.31, "polarisation_of_plasmon_and_onset": "along a", "lowest_plasmon_eV": 11.14, "interband_onset_eV": null, "reflectance_percent": {"450 nm": 49, "550 nm": 46, "633 nm": 45, "650 nm": 45}, "permittivity_at_633_nm": {"ε1": 8.1, "ε2": 17}, "interband_ε2": {"0.5 eV": 53, "0.75 eV": 24, "1 eV": 15, "1.25 eV": 13, "1.5 eV": 11, "2 eV": 16, "3 eV": 15, "5 eV": 8.6}, "colour_CIELAB": {"L*": 74, "a*": -1, "b*": -3, "C*": 3}, "sunlight_absorbed_by_an_opaque_piece_percent": 49, "daylight_through_a_10_nm_film_percent": 26, "width_of_hyperbolic_range_eV": 0.0, "absorption_of_a_small_sphere_in_water_um2_per_um3": {"400 to 700 nm": 12, "700 to 1350 nm": 8.3}, "mean_interband_ε2_from_800_to_2500_nm": 20}, "structure": {"cell": {"a": 4.3, "b": 31.41, "c": 4.034}, "sites": [["La", "2a", 0, 0, 0], ["La", "4i", 0, 0.3847, 0], ["La", "4j", 0, 0.199, 0.5], ["Pt", "4i", 0, 0.2833, 0], ["Pt", "4j", 0, 0.1012, 0.5], ["Pt", "4j", 0, 0.4579, 0.5]], "relaxed_in": "r²SCAN", "starting_structure": "a calculated one from the Alexandria database"}, "ground_state": {"method": "r²SCAN", "program": "dft", "energy_above_hull_meV_per_atom": 14, "magnetic_order": "none"}, "notes_on_the_results": {"notes": ["The free electrons' plasma energy is 3.70 eV (4.0 along a, 3.3 along b and 3.7 along c). The plasmon is given for light polarised along a, where the crystal conducts best. That polarisation's ε₁ first rises through zero at 1.14 eV, but with an ε₂ of 19 that is too damped to count as a plasmon. The lowest zero that is sharp, or has little loss, is the plasmon at 11.14 eV.", "Up to 8 eV, the mean ε₂ of the transitions between bands has a local peak of 19 at 2.4 eV. For light polarised along a, the ε₂ of the transitions between bands is already over 1 at 0.3 eV, the lowest energy that is looked at, so no onset is given. A clear window, in which it stays under 1 just above the plasmon, is looked for only where the plasmon lies under 5 eV.", "At 633 nm, depending on the polarisation, it reflects 50% along a, 46% along b and 40% along c, a contrast of 10 points.", "Between 0.5 and 5 eV, a small sphere of it in water absorbs with its most prominent peak at 1.34 eV, where its cross-section for each volume is 11 μm² per μm³ and ε is −2.5 + 11i for the polarisation that absorbs most. By 5 eV that cross-section has risen further, to 60. The sphere's plasmon needs ε₁ near −3.5 and a small ε₂.", "From 2.59 eV to 4.25 eV, ε₁ is negative for one polarisation and positive for another, and that is the widest of several such stretches. But to count as hyperbolic it has to be larger in size than ε₂ in both, and no such range is 0.05 eV wide. Within that stretch it comes nearest at 3.12 eV, where ε is −4.0 + 16i along a, 1.1 + 13i along b and 5.5 + 16i along c."]}, "run_times": {"this_property": ["r²SCAN single point with independent-particle optics (11 atoms, 224 k-points, 112-point k-mesh for the optics, 250 bands, k·p interpolation between the k-points): 4.0 min on 4 vCPUs (AMD EPYC)."]}}